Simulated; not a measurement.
{"formula": "La4Mo2O11", "space_group": "P4_2/n", "property": "band gap under pressure", "method": {"name": "r²SCAN+U (U = 2.7 eV on Mo), from cells of slightly less and more volume with the shape and atoms relaxed, at 0 K", "program": "dft", "known_error": "In our tests of r²SCAN on nine mostly stiff crystals without moments, the gap's dE/d ln V was on average 1.0 eV from the measured one and its dE/dP 7 meV per GPa, though a soft crystal's error per GPa can be many times that."}, "notes": ["The remaining notes are on the crystal's structure and ground state.", "A U works against bonds between atoms of Mo or W, and favours moments in their place. There are such bonds in this crystal, whose energy above the hull may therefore be much too high, unless the competing phases have them too.", "In our tests on oxides, the gap in r²SCAN with a U missed measured ones by 0.5 eV on average, and was about as often too wide as too narrow."], "caution": "Some of these results are doubtful; see the notes after them.", "values": {"gap_slope_with_pressure_meV_per_GPa": -1.8, "gap_slope_with_log_volume_eV": 0.24, "least_direct_gap_slope_with_log_volume_eV": 0.31, "hydrostatic_bulk_modulus_GPa": 133}, "structure": {"origin_choice": 2, "cell": {"a": 13.015, "c": 5.669}, "sites": [["La", "8g", 0.1124, 0.6979, 0.0777], ["La", "8g", 0.1175, 0.1817, 0.4968], ["Mo", "8g", 0.0239, 0.5901, 0.5767], ["O", "2a", 0.25, 0.25, 0.25], ["O", "2b", 0.25, 0.25, 0.75], ["O", "8g", 0.0006, 0.9146, 0.8113], ["O", "8g", 0.0299, 0.3073, 0.2039], ["O", "8g", 0.0433, 0.3397, 0.6768], ["O", "8g", 0.0474, 0.8748, 0.2829], ["O", "8g", 0.1481, 0.7018, 0.4988]], "relaxed_in": "r²SCAN+U (U = 2.7 eV on Mo)", "starting_structure": "a calculated one from the Open Quantum Materials Database"}, "ground_state": {"method": "r²SCAN+U", "program": "dft", "energy_above_hull_meV_per_atom": 10, "band_gap_eV": 1.71, "magnetic_order": "none"}, "notes_on_the_results": {"notes": ["With 2% less and more volume (steps of 0.02 in ln V), and the shape and atoms relaxed, the pressure changes by +2.80 and −2.52 GPa, which is a bulk modulus of 133 GPa. Each 1% of volume changes a by 0.34% and c by 0.31%.", "The r²SCAN+U gap changes by −4 meV when squeezed and by +5 meV when stretched, so dE/d ln V is 0.24 eV and dE/dP is −1.8 meV per GPa.", "The least direct gap changes by −6 meV when squeezed and by +7 meV when stretched, so its dE/d ln V is 0.31 eV and its dE/dP is −2.3 meV per GPa.", "A slope of under 1 eV in the volume is within the method's error, so even its sign is unsure."]}, "run_times": {"this_property": ["r²SCAN+U relaxation in a fixed cell, 5 runs (68 atoms, 63 k-points): from 54 s (3 steps) to 2.1 min (8 steps) on 16 vCPUs (AMD EPYC), summing to 6.9 min.", "r²SCAN+U single point with band energies, 3 runs (68 atoms, 63 k-points, bands at 13 k-points): 34 to 47 s each on 16 vCPUs (AMD EPYC), summing to 2.0 min.", "Together these used 2.4 vCPU-hours."]}}